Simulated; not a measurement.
{"formula": "RuRh2Al3", "space_group": "P4/mmm", "property": "plasma frequency and Fermi velocity", "method": {"name": "r²SCAN", "program": "The DFT code and BoltzTraP2 26.3.1", "known_error": "In our tests on 28 metals, its plasma frequencies missed the measured ones by 13% in the median and were mostly too high, most of all in the magnets Fe and FeSn, at 1.7 and 2.6 times the measured."}, "notes": ["BoltzTraP2 interpolated the bands from 234 irreducible k-points. The sums over the Fermi surface are at 300 K, without spin–orbit coupling. The plasma frequency is Drude's, unscreened. All electrons are taken to have one mean free path λ, which isn't calculated. Correlations that make electrons heavier are left out."], "structure": {"cell": {"a": 2.981, "c": 8.915}, "sites": [["Ru", "1a", 0, 0, 0], ["Rh", "2g", 0, 0, 0.3346], ["Al", "1d", 0.5, 0.5, 0.5], ["Al", "2h", 0.5, 0.5, 0.1605]], "relaxed_in": "r²SCAN", "starting_structure": "a calculated one from the Alexandria database"}, "values": {"plasma_frequency_eV": 4.95, "rms_fermi_velocity_1e5_m_per_s": 6.75, "resistivity_times_mean_free_path_1e-16_ohm_m2": 15.5, "lowest_plasma_frequency_eV": 4.51, "highest_plasma_frequency_eV": 5.15, "resistivity_times_mean_free_path_along_best_axis_1e-16_ohm_m2": 14.1, "resistivity_times_mean_free_path_along_worst_axis_1e-16_ohm_m2": 19.3}, "ground_state": {"method": "r²SCAN", "program": "dft", "energy_above_hull_meV_per_atom": 11, "magnetic_order": "none"}, "notes_on_the_results": {"notes": ["The plasma frequency is 5.15 eV in the ab plane and 4.51 along c, with a root mean square of 4.95. On their own k-mesh, these sums have 0.27 states per eV and atom at the Fermi level.", "The resistivity times λ is 14.1 × 10⁻¹⁶ Ω m² in the ab plane and 19.3 along c, with a harmonic mean of 15.5."]}, "run_times": {"this_property": ["r²SCAN single point with band energies, 3 runs (6 atoms, 588 k-points): from 9 s (bands at 234 k-points) to 18 s (bands at 320 k-points) on 4 vCPUs (AMD EPYC), summing to 37 s.", "BoltzTraP2, band interpolation and Boltzmann transport, 2 runs (6 atoms, 8 bands): 13 s (105 irreducible k-points) and 13 s (234 irreducible k-points) on 4 vCPUs (AMD EPYC).", "Together these used 4.2 vCPU-minutes."]}}